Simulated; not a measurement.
{"title": "Selective deposition: a molecule's loss from a full layer of BuPO₃H₂ [butylphosphonic acid] on amorphous SiO₂ with 4.1 OH per nm², by H₂O [water]", "notation": "A star marks what is bound to the surface. Where an atom or a bond is called the face's, it may be the layer's.", "scope": "Only a few sorts of loss were searched, and “the by-product” is whatever leaves the layer. No other isomer of what leaves was searched.", "series": [{"series": "Selective deposition: a molecule's loss from a layer of BuPO₃H₂ [butylphosphonic acid] on each surface, by H₂O [water]", "what_changes": "the surface"}, {"series": "Selective deposition: a molecule's loss from a layer of each inhibitor on amorphous SiO₂ with 4.1 OH per nm², by H₂O [water]", "what_changes": "the inhibitor"}, {"series": "Selective deposition: a molecule's loss from a layer of BuPO₃H₂ [butylphosphonic acid] on amorphous SiO₂ with 4.1 OH per nm², by each co-reactant", "what_changes": "the co-reactant"}], "method": {"slab": "The slab was cut from a glass that the learned potential PET-MAD-S 1.6 quenched from the melt, and that r²SCAN+rVV10 relaxed to zero stress. Its lower part is held, and the cut bonds there are capped with H or OH. That potential chose which silanols to condense, and annealed the top, and r²SCAN+rVV10 then chose among several forms. It carries a layer of PC₄H₁₀O₃ from BuPO₃H₂, held by O–Si bonds, in place of some of the face's OH (BuPO₃H₂ + OH* → PC₄H₁₀O₃* + H₂O), with 5 in the cell, or 3.4 per nm². Learned potentials proposed that packing, and it's full by our own criterion. For each sort of loss up to three molecules were tried, from the half that the potential finds better held (or the nearest pairs, for a disulfide), and the easiest is given. A weaker one may go sooner, and the last ones later. For this record DFT relaxed all but the 34 held atoms of the slab's 181 (Si₂₉P₅C₂₀H₅₇O₇₀), in a periodic cell of 12.05 by 12.04 Å at 91° (1.45 nm²) that is 32.5 Å high.", "dft": "Plane-wave PAW DFT, with a cutoff of 540 eV (around which the plane waves fade out), the Γ point alone, Gaussian smearing of 0.01 eV and a dipole correction. Each gas is one molecule in a box, at the same cutoff. Structures were converged on r²SCAN+rVV10's own forces, to 0.03 eV/Å unless a doubt says otherwise, by our optimiser, in which a learned potential only chooses the next point. Each energy is then a single point with a search for lower electronic states, magnetic ones included. The values in HSE06-D3(BJ), optB88-vdW, rev-vdW-DF2 and ωB97M-V are such single points on r²SCAN+rVV10's structures, and not those methods' own minima or saddles.", "search_for_poses": "The bound state is the lowest unreacted one that the searches for reactions met, so only places near the reacting sites were tried.", "search_for_reactions": "The sorts of reaction were chosen by rule, from the molecule's groups and the face's sites. Each was searched with the potential PET-MAD (PET-MAD-S 1.6, learned from r²SCAN without spin), with D3(BJ) added, from many docked starts at a few sites of each kind, by climbing from half-made bonds and by driving them. DFT followed the likeliest paths of the likeliest sorts, going by their tops and by how firmly their products are held. A product is its own path's, and a lower one may lie at another site. A saddle has a negative curvature in DFT, and was followed down on both sides. No barrier was searched for between the gas, the bound state and a path's own start. A lower path, or another reaction altogether, may exist.", "warnings": "The optimiser's points go through the program's interface for dynamics, which can warn of a trajectory's energy whenever the search jumps to an unrelated structure. A real change of electronic state at a given structure shows against its single point, and is then listed as a doubt.", "states": "All of these are r²SCAN+rVV10's, unless a key names another method. An atom's number is its place in the cell, and a bonded neighbour is any atom within about 1.3 times the sum of the covalent radii, which at a saddle can be a mere contact. Energies count from the surface before the step, with any arriving gas far away. An imaginary wavenumber is from DFT's curvature along a direction that the optimiser's model gave, so its size is a lower limit. A slab's gap and edges are those of the whole thin slab at its k-points, surface states and underside included, so they aren't the material's own. Where a molecule has no bound empty level, its LUMO is a state of its box. The dipole is the whole cell's, and is positive where its positive end is on top. Lists of vibrations hold the other atoms still, and so can give a smaller imaginary one. Positions are those of the molecule and the atoms that hold it, with the vacuum along +z."}, "known_errors": ["This method's transition states missed our check against measurements: r²SCAN+rVV10 put 18 of 19, mostly of small molecules on silicon and metals, lower against the gas than experiments do, and was off by 0.38 eV on average (76% of their mean size, or 3.7 decades in a rate at 250 °C), and rev-vdW-DF2 by 0.30 eV (59%). A second check judged r²SCAN+rVV10's mean errors by pass marks that we fixed beforehand. Its measurements are mostly of small molecules, and its desorptions mostly of weakly bound ones, near 200 K. The 55 free-energy barriers to desorption from metals were 22% off, mostly too high, which passes, but is no better than guessing one value for all (rev-vdW-DF2 was 30% off, mostly too low, and misses). Without Au and Ag r²SCAN+rVV10's error is 32%, which would miss. The 31 on bare oxides and graphite were 18% off, which passes (rev-vdW-DF2 was 29% off, and misses). The 20 prefactors of desorption were 1.5 decades off, mostly too high, which only just passes, but is no better than guessing one value for all. The 16 free-energy barriers to a first reaction on metals were 26% off, mostly too low, which misses (rev-vdW-DF2 was 26% off, mostly too low, and misses). The 14 free-energy barriers to a layer's decomposition on metals were 51% off, mostly too high, which misses, and is no better than guessing one value for all (rev-vdW-DF2 was 50% off, and misses). The worst was four times too high, in a perfect layer that left its fragments no free site, and 3 more layers gave no value. The 10 chances that a precursor reacts at a collision were 4.2 decades off, too high in 8, which misses, and is no better than guessing one value for all (rev-vdW-DF2 was 4.0 decades off, too high in 8, and misses). About half of those references are our estimates from the dose that saturates a face, whereas the calculation is for its best site. The 12 chances that H₂ or CH₄ reacts at a collision with a metal were 1.6 decades off, too high in 12, which passes (rev-vdW-DF2 was 1.0 decades off, too high in 10, and passes). The 43 full layers' densities were 27% off, which misses. On metals the outcome was right for 42 of 43 molecules that react on heating, and 18 of 27 that leave whole, which misses. Another 5 of its slowest cases hadn't ended. No rate was checked for a precursor of Mo, Ru or Hf, on a native oxide, or for any precursor on a layer.", "Outside the rates, energies are electronic ones, extrapolated to no smearing, with no zero-point, thermal or entropy terms and no spin–orbit coupling. They hold for this slab and coverage, and the slab's size wasn't varied for this case.", "The layer is one small, perfect patch, and its neighbours' rearranging adds noise to every energy. A molecule beside a gap, a step or an earlier loss may go much sooner. One that has made further bonds to the face or to its neighbours, which this layer leaves out, may go much later.", "These are calculated steps on ideal slabs, and no forecast of whether or where a film grows, even where the methods agree. A rule that we built on such steps called 22 of 50 published cases of selective deposition rightly (44%), where always saying “no selectivity” gets 25.", "The SiO₂ slab isn't in its lowest form. The values here count from the slab as it was prepared, unless they say otherwise."], "doubts": ["This is one patch of 1.5 nm² of one glass, whose sites differ from each other and from other patches'. It has strained small rings, and hollows about 5 Å deep.", "Some of these results are doubtful; see the notes after them."], "binding": {"value": {"quantity": "adsorption energy, which is negative where it binds. With its sign turned it's the barrier to desorption, if none lies in the way of adsorption"}, "held_by": "1 hydrogen bond between its O and the face's H and 2 hydrogen bonds between its H and the face's O", "shortest_distances_Å": {"its O to the face's H": 1.51, "its H to the face's O": 1.85}, "states": {"the surface alone": {"bonded_neighbours_Å": {"O116": "P114 1.47", "H181": "O171 0.98"}, "bader_charges_e": {"O116": -1.54, "H181": 0.66}, "gap_eV": {"r²SCAN+rVV10": 5.51, "HSE06-D3(BJ)": 6.53}, "band_edges_from_the_vacuum_eV": {"r²SCAN+rVV10": {"highest_filled": -7.11, "lowest_empty": -1.6}, "HSE06-D3(BJ)": {"highest_filled": -7.87, "lowest_empty": -1.34}}, "dipole_e_Å": -0.23}, "the free molecule": {"bonded_neighbours_Å": {"O182": "H183 0.96, H184 0.96", "H184": "O182 0.96"}, "bader_charges_e": {"O182": -1.13, "H184": 0.57}, "homo_lumo_gap_eV": {"r²SCAN+rVV10": 7.22, "HSE06-D3(BJ)": 7.97}}, "the bound molecule": {"bonded_neighbours_Å": {"O116": "P114 1.47", "H181": "O171 1.03", "O182": "H183 0.97, H184 0.97", "H184": "O182 0.97"}, "bader_charges_e": {"O116": -1.54, "H181": 0.68, "O182": -1.23, "H184": 0.64, "sum over the atoms from the gas": 0.04}, "gap_eV": {"r²SCAN+rVV10": 5.53, "HSE06-D3(BJ)": 6.58}, "dipole_e_Å": -0.2}}, "vibrations": {"method": "r²SCAN+rVV10, harmonic, with imaginary wavenumbers written as negative", "moving_atoms": "H3O3", "zero_point_energy_less_the_reactants_eV": 0.08, "wavenumbers_per_cm": [3665, 3591, 2508, 1616, 1285, 1026, 937, 933, 664, 576, 512, 411, 314, 307, 286, 247, 163, 87]}, "positions_Å": "P114 17.65 5.76 15.58; O116 17.08 4.47 16.01; O171 17.91 1.64 17.95; H181 17.05 1.88 17.43; O182 15.80 2.14 16.62; H183 14.89 2.03 16.93; H184 15.93 3.06 16.33"}, "reactions": [{"sort": "the group's replacement by the co-reactant", "equation": "C₄H₁₀O₃P* + H₂O → BuPO₃H₂ + OH*", "reacting_bonds": {"where_the_path's_search_began": "at a Si atom bonded to four O, for the third molecule that was tried", "bonds_to_form": ["H183–O153", "O182–Si79"], "bonds_to_break": ["O182–H183", "O151–Si79"]}, "outcome": "Two saddles were found on the path.", "doubts": ["Some of these results are doubtful; see the notes after them."], "values": [{"quantity": "barrier, from the bound molecule to the highest saddle"}, {"quantity": "energy of the highest saddle, from the reactants apart", "eV": {"HSE06-D3(BJ)": 0.58, "optB88-vdW": 0.44, "ωB97M-V": 0.48}}, {"quantity": "reaction energy with all the products on the surface, from the reactants apart"}, {"quantity": "reaction energy with the by-product in the gas, from the reactants apart"}, {"quantity": "desorption energy of the by-product, which includes the surface's relaxation afterwards, with no barrier searched for"}], "notes": ["Where two minima follow each other on the path, the saddle between them wasn't located. They can differ in conformation or in bonding."], "states": [{"state": "the path's start", "is": "a minimum", "energy_eV": -0.47, "lengths_Å": {"H183–O153": 6.24, "O182–Si79": 6.36, "O182–H183": 0.96, "O151–Si79": 1.62}}, {"state": "saddle 1", "is": "a saddle", "lengths_Å": {"H183–O153": 1.94, "O182–Si79": 2.31, "O182–H183": 0.98, "O151–Si79": 1.66}, "angles_deg": {"O182–H183–O153": 136, "H183–O182–Si79": 117, "O151–Si79–O182": 78}, "imaginary_wavenumber_per_cm": 138, "bonded_neighbours_Å": {"Si79": "O70 1.65, O151 1.66, O80 1.66, O68 1.69", "O151": "P150 1.58, Si79 1.66", "O153": "P150 1.50", "O182": "H184 0.96, H183 0.98", "H183": "O182 0.98"}, "bader_charges_e": {"Si79": 3.33, "O151": -1.64, "O153": -1.53, "O182": -1.22}, "gap_eV": {"r²SCAN+rVV10": 5.15, "HSE06-D3(BJ)": 6.19}, "dipole_e_Å": -0.27}, {"state": "intermediate 1", "is": "a minimum", "energy_eV": 0.31, "lengths_Å": {"H183–O153": 1.49, "O182–Si79": 1.85, "O182–H183": 1.05, "O151–Si79": 1.74}}, {"state": "intermediate 2", "is": "a minimum", "energy_eV": -0.17, "lengths_Å": {"H183–O153": 1.03, "O182–Si79": 1.66, "O182–H183": 2.96, "O151–Si79": 1.88}}, {"state": "saddle 2", "is": "a saddle", "energy_eV": -0.06, "lengths_Å": {"H183–O153": 1.06, "O182–Si79": 1.65, "O182–H183": 2.74, "O151–Si79": 2.14}, "angles_deg": {"O182–H183–O153": 88, "H183–O182–Si79": 124, "O151–Si79–O182": 83}, "imaginary_wavenumber_per_cm": 83, "bonded_neighbours_Å": {"Si79": "O70 1.64, O80 1.65, O182 1.65, O68 1.73, O151 2.14", "O151": "P150 1.51, Si79 2.14", "O153": "H183 1.06, P150 1.56", "O182": "H184 0.96, Si79 1.65", "H183": "O153 1.06"}, "bader_charges_e": {"Si79": 3.34, "O151": -1.56, "O153": -1.49, "O182": -1.44, "H183": 0.68}, "gap_eV": {"r²SCAN+rVV10": 5.39, "HSE06-D3(BJ)": 6.44}, "dipole_e_Å": 0.11}, {"state": "intermediate 3", "is": "a minimum", "energy_eV": -0.49, "lengths_Å": {"H183–O153": 0.99, "O182–Si79": 1.62, "O182–H183": 2.78}}, {"state": "the path's end", "is": "a minimum", "lengths_Å": {"H183–O153": 1.02, "O182–Si79": 1.62, "O182–H183": 2.85, "O151–Si79": 3.9}, "bonded_neighbours_Å": {"Si79": "O70 1.61, O182 1.62, O80 1.64, O68 1.65", "O151": "P150 1.48", "O153": "H183 1.02, P150 1.58", "O182": "H184 0.98, Si79 1.62", "H183": "O153 1.02"}, "bader_charges_e": {"Si79": 3.34, "O151": -1.54, "O153": -1.49, "O182": -1.49, "H183": 0.67}, "gap_eV": {"r²SCAN+rVV10": 5.3, "HSE06-D3(BJ)": 6.34}, "dipole_e_Å": -0.01}, {"state": "the surface after the step", "is": "a minimum", "lengths_Å": {"O182–Si79": 1.6}, "bonded_neighbours_Å": {"Si79": "O182 1.60, O80 1.64, O70 1.64, O68 1.66", "O182": "H184 0.98, Si79 1.60"}, "bader_charges_e": {"Si79": 3.34, "O182": -1.51}, "gap_eV": {"r²SCAN+rVV10": 5.3, "HSE06-D3(BJ)": 6.34}, "band_edges_from_the_vacuum_eV": {"r²SCAN+rVV10": {"highest_filled": -6.8, "lowest_empty": -1.5}, "HSE06-D3(BJ)": {"highest_filled": -7.59, "lowest_empty": -1.25}}, "dipole_e_Å": -0.16}, {"state": "the leaving gas", "is": "a molecule of PC₄H₁₁O₃", "lengths_Å": {"H183–O153": 0.96}, "bonded_neighbours_Å": {"O151": "P150 1.47", "O153": "H183 0.96, P150 1.60", "H183": "O153 0.96"}, "bader_charges_e": {"O151": -1.54, "O153": -1.4, "H183": 0.61}, "homo_lumo_gap_eV": {"r²SCAN+rVV10": 6.68, "HSE06-D3(BJ)": 7.21}}], "vibrations_at_its_top": {"method": "r²SCAN+rVV10, harmonic, with imaginary wavenumbers written as negative", "moving_atoms": "C4H13O6PSi", "zero_point_energy_less_the_reactants_eV": 0.14, "wavenumbers_per_cm": [3811, 3552, 3098, 3094, 3085, 3071, 3044, 3027, 3015, 3008, 2998, 2901, 2334, 1652, 1505, 1494, 1488, 1481, 1432, 1401, 1382, 1343, 1319, 1306, 1285, 1241, 1208, 1167, 1153, 1101, 1074, 1067, 1058, 1035, 1005, 974, 971, 926, 911, 905, 879, 795, 771, 751, 709, 668, 640, 594, 550, 526, 472, 465, 437, 403, 384, 366, 339, 319, 312, 287, 281, 254, 253, 241, 219, 177, 157, 146, 124, 103, 74, 63, 36, -11, -101]}, "positions_Å": {"saddle 1": "O68 11.72 6.22 13.47; O70 9.63 6.71 14.94; Si79 11.26 6.47 15.08; O80 12.06 7.90 15.37; H109 12.64 3.08 17.75; C146 11.82 2.87 21.94; C147 11.96 3.98 20.91; C148 10.62 4.31 20.26; C149 10.68 5.40 19.17; P150 11.20 4.73 17.60; O151 11.42 5.98 16.65; O152 12.62 4.12 17.76; O153 10.19 3.77 17.04; H154 11.11 3.15 22.73; H155 11.44 1.96 21.48; H156 12.77 2.64 22.42; H157 12.68 3.68 20.15; H158 12.36 4.88 21.38; H159 10.19 3.39 19.84; H160 9.93 4.64 21.04; H161 9.70 5.85 19.01; H162 11.36 6.20 19.46; O182 11.74 4.22 14.84; H183 11.34 3.61 15.48; H184 11.44 3.89 13.98", "the surface after the step": "O68 11.68 6.15 13.40; O70 9.65 6.79 14.98; Si79 11.27 6.50 14.97; O80 12.06 7.88 15.39; O182 11.76 5.40 16.01; H184 11.31 4.54 16.21"}, "notes_on_the_results": {"doubts": ["O182–H183 parted between intermediate 1 and intermediate 2, where no saddle was located, so the saddles given are those of other parts of the step."]}}], "notes_on_the_results": {"doubts": ["The layer is crowded, in that its weakest molecule gains 0.4 eV less than a lone one in r²SCAN+rVV10. Any one molecule's loss can relieve that, so a fast loss may only thin the layer."]}, "run_times": ["r²SCAN+rVV10 relaxation, with the learned potential PET-MAD choosing the steps, 6 runs (165 to 184 atoms): 72 to 251 s each on 16 vCPUs (AMD EPYC, Intel Xeon).", "r²SCAN+rVV10 single point, with a search for lower electronic states, 13 runs (165 to 184 atoms): 100 to 147 s each on 16 vCPUs (AMD EPYC).", "r²SCAN+rVV10 relaxation of a molecule in the DFT code, with the learned potential PET-MAD choosing the steps, 2 runs (3 to 19 atoms): 14 to 44 s each on 8 vCPUs (AMD EPYC).", "r²SCAN+rVV10 single point of a molecule in the DFT code, with a search for lower electronic states, 2 runs (3 to 19 atoms): 15 to 46 s each on 8 vCPUs (AMD EPYC).", "search for the step's paths with the learned potential PET-MAD and D3(BJ) (184 atoms): 13,082 s on 32 vCPUs (AMD EPYC).", "r²SCAN+rVV10 search for saddles and their ends in the DFT code, with the learned potential PET-MAD choosing the steps (184 atoms): 5,502 s on 16 vCPUs (Intel Xeon).", "anneals by molecular dynamics, and relaxations with a learned potential, and not DFT (165 atoms): 68 s on one shared H100.", "rev-vdW-DF2 single point of a molecule in the DFT code, with a search for lower electronic states, 2 runs (3 to 19 atoms): 9 to 35 s each on 8 vCPUs (AMD EPYC).", "optB88-vdW single point of a molecule in the DFT code, with a search for lower electronic states, 2 runs (3 to 19 atoms): 16 to 26 s each on 8 vCPUs (AMD EPYC).", "HSE06-D3(BJ) single point of a molecule in the DFT code, with a search for lower electronic states (3 atoms): 10 s on 8 vCPUs (AMD EPYC).", "ωB97M-V single point of a molecule in the DFT code, with a search for lower electronic states (3 atoms): 44 s on 8 vCPUs (AMD EPYC).", "HSE06-D3(BJ) single point of a molecule in the DFT code, with a search for lower electronic states (19 atoms): 20 s on one H200.", "ωB97M-V single point of a molecule in the DFT code, with a search for lower electronic states (19 atoms): 16 s on one H200.", "rev-vdW-DF2 single point, with a search for lower electronic states (181 atoms): 72 s on 16 vCPUs (AMD EPYC).", "optB88-vdW single point, with a search for lower electronic states (181 atoms): 84 s on 16 vCPUs (AMD EPYC).", "HSE06-D3(BJ) single point, with a search for lower electronic states (181 atoms): 19 s on one H100.", "ωB97M-V single point, with a search for lower electronic states (181 atoms): 34 s on one H100.", "rev-vdW-DF2 single points on 5 structures in the DFT code, with a search for lower electronic states (184 atoms): 380 s on 16 vCPUs (AMD EPYC).", "optB88-vdW single points on 5 structures in the DFT code, with a search for lower electronic states (184 atoms): 338 s on 16 vCPUs (AMD EPYC).", "HSE06-D3(BJ) single points on 5 structures in the DFT code, with a search for lower electronic states (184 atoms): 65 s on one H200.", "ωB97M-V single points on 5 structures in the DFT code, with a search for lower electronic states (184 atoms): 168 s on one H200.", "r²SCAN+rVV10 force constants by finite differences in the DFT code, 13 runs (165 to 184 atoms): 340 to 1,585 s each on 16 vCPUs (AMD EPYC, Intel Xeon).", "r²SCAN+rVV10 force constants by finite differences in the DFT code, 2 runs (3 to 19 atoms): 57 to 1,450 s each on 8 vCPUs (AMD EPYC)."]}